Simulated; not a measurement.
{"formula": "Y2Co2Ge2C", "space_group": "C2/m", "property": "electric field gradients and quadrupole couplings", "method": {"name": "r²SCAN", "program": "dft", "known_error": "In our tests on 74 crystals, none a known magnet or with a U, 83 quadrupole couplings lay typically 10% from the measured ones, but small ones can be far off, and in four salts with nearly degenerate d orbitals Fe's Mössbauer splittings were mostly 1.6 to 3 times too large."}, "notes": ["The gradients are for atoms at rest. Vzz is the tensor's principal value of largest size. A coupling is the size of eQVzz/h, for the isotope's tabulated quadrupole moment Q (Stone, IAEA, INDC(NDS)-0833, 2021).", "The gradients are those of the magnetic state, whose order, uneven filling of the orbitals or slight distortion can give a site a gradient or an asymmetry that the structure's symmetry forbids. Where it makes a site's atoms differ, the largest is given. An NQR line leaves out the hyperfine field of that order, which would split it.", "The remaining notes are on the crystal's structure and ground state.", "r²SCAN can give a metal moments that are too large, or that the real one lacks, and can choose the wrong order."], "caution": "Some of these results are doubtful; see the notes after them.", "structure": {"cell": {"a": 10.728, "b": 3.926, "c": 6.833, "beta": 128.71}, "sites": [["Y", "4i", 0.4411, 0, 0.7069], ["Co", "4i", 0.1918, 0, 0.0831], ["Ge", "4i", 0.1624, 0, 0.7061], ["C", "2a", 0, 0, 0]], "relaxed_in": "r²SCAN", "starting_structure": "a calculated one from the Open Quantum Materials Database"}, "values": {"sites": {"Y": {"Vzz_1e21_V_per_m2": -2.46, "asymmetry": 0.47}, "Co": {"Vzz_1e21_V_per_m2": 3.68, "asymmetry": 0.33, "Vzz_axis": "at 30° to its shortest bond (to C)", "isotope": "59Co", "quadrupole_coupling_size_MHz": 37.4, "highest_NQR_line_MHz": 7.93}, "Ge": {"Vzz_1e21_V_per_m2": 10.2, "asymmetry": 0.07, "isotope": "73Ge", "quadrupole_coupling_size_MHz": 48.3, "highest_NQR_line_MHz": 8.05}, "C": {"Vzz_1e21_V_per_m2": -2.95, "asymmetry": 0.43}}}, "ground_state": {"method": "r²SCAN", "program": "dft", "energy_above_hull_meV_per_atom": 0, "magnetic_order": "antiferromagnetic"}, "notes_on_the_results": {"notes": ["By Löwdin's projections, Co's d orbitals hold 7.84 electrons, and dxy + dx²−y² − (dxz + dyz)/2 − dz² is +0.26, with z along the axis of Vzz. These counts move charge from anions to cations, so they compare only between sites with like neighbours, and to about 0.03 electron. A positive imbalance makes Vzz more positive, but uneven p orbitals, which aren't counted, often outweigh it.", "At Y, Ge and C, a coarser mesh of k-points may change the gradient by up to a quarter, or by 0.04 × 10²¹ V/m² where it is small."]}, "run_times": {"this_property": ["r²SCAN single point with electric field gradients, 2 runs (14 atoms, spin-polarised): 41 s (432 k-points) and 1.7 min (960 k-points) on 16 vCPUs (AMD EPYC).", "r²SCAN single point (14 atoms, 576 k-points, spin-polarised): 41 s on 16 vCPUs (AMD EPYC).", "Together these used 49 vCPU-minutes."]}}